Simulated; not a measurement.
{"what": "the Ti 2p XPS line, atom by atom", "series": ["the Ti 2p line in this stack, by the atom's bonds and depth, with typical atoms of the commonest and the most unlike bondings", "the Ti 2p line of Ti in each bonding at an interface, from that of the TiN electrode there, by the stack"], "stack": "monoclinic ZrO₂(010) between TiN(001) electrodes with 5.5 more O per nm²", "model": "The clean cell has 300 atoms and an area of 108 Å², with sides of 10.7 and 10.8 Å. It repeats the electrode and the oxide with no vacuum, so it's a shorted capacitor with two interfaces, whose outer planes of metal are 22.0 Å apart. The electrode is 5 atomic planes of rock-salt TiN(001). It's strained by +3.3% and −2.3% in the plane, to fit the oxide, which has r²SCAN's lattice. The oxide has 6 O atoms beyond its formula for each interface. From interface 1 to 2, its planes of 8 cations have 14, 16, 16, 16, 16, 16, 16 and 14 O atoms before, between and after them. The learned potential PET-MAD annealed its faces from 2200 K, with springs that kept the electrode whole and the layers from mixing. r²SCAN took the lowest of 3 such stacks, tried 14 local disturbances on it (none of the last round lowered it by over 0.06 eV), and relaxed its atoms and period. It is one model, and a real interface has many structures.", "method": "XPS binding energies by ΔSCF in VASP 6.6.1, with plane waves to 420 eV and PAW potentials, in the meta-GGA r²SCAN, the meta-GGA LAK and the GGA PBEsol, each self-consistent. A binding energy is the total energy with one core electron taken from one atom, less the ground state's, with the atoms held. The valence electrons relax about the hole. The hole is spherical and has no spin, and the other core electrons are frozen, so there are no multiplets, spin–orbit splittings, satellites or widths. The structures were relaxed beforehand in our DFT code's r²SCAN. The runs have the one k-point (¼, ¼, 0), 0.2 eV of Gaussian smearing and no spin. The electron goes to the Fermi level, so the cell stays neutral. The hole's periodic images are removed by this study's own model of a Gaussian charge between grounded plates, with the oxide's calculated optical permittivity. The metal's electrons screen the hole, partly on its own atom, whose gain is counted in the bands within about 1 eV of the Fermi level. Holes are made only in the metal and within about 5.5 Å of it, since in so small a cell a further one and its images can pull the oxide's conduction band down to the Fermi level. The PAW files are N, O, Ti_sv and Zr_sv. Where mixing didn't settle, a run went on by direct minimisation, and any error from FEXCP is that first try's.", "known_errors": "Against measurements, this study's HSE06 values (r²SCAN's at metals) were off on average by 0.32 eV (28.4%) in 55 shifts of atoms at interfaces or defects (with the right sign in 50 of the 51 of 0.3 eV or more), 0.33 eV (12.1%) in 16 shifts between layers (with the right sign in 16 of the 16 of 0.3 eV or more) and 0.42 eV (42% of a typical shift of 1 eV) in 38 lines counted from another element's or from a metal's Fermi level. Our marks are 25% with nine right signs in ten for each of the first two groups, and 0.5 eV for the third. By those, the first misses. Without GeO₂'s values, whose miss led us to change Ge's PAW file, the first group was 0.29 eV (26.6%) off, and the first misses. 49 more measured values have no calculated one. A measured peak's assignment to a bonding is itself often inferred, and some were measured on another shell, as Ga's and Ge's 3d. As a test of the frozen core, HSE06's shifts between gas molecules were set against all-electron ΔSCF in PySCF: Ti 2p was, in one shift, 0.29 eV (7%) too large. The oxide's binding energies include this model's interface dipole, and are probably too high: against 18 measurements, such stacks' barriers for electrons in our DFT code's HSE06 were 0.8 eV off on average (25%) with oxidised interfaces and 1.3 eV (42%) with stoichiometric ones, mostly too low. In r²SCAN, in two stacks on Ru, a 4 × 4 mesh of k-points lowered the metal's line by 0.12 to 0.13 eV, which can be most of a metal atom's shift, and six of the oxide's by up to 0.06 eV (6% of a shift of 1 eV). In four stacks, twice the area moved eight of the oxide's lines by −0.07 to +0.12 eV. It raised most those whose hole draws part of an electron into the oxide, as happens where the barrier is low. ", "conventions": "A shift is positive where the binding energy is higher, and counts from a layer's mean line in the clean stack: Ti 2p from that of the electrode. A mean line is that of the layer's regular inner atoms, with their mean initial state and the mean screening of up to three of them. In the oxide they are those 3 to 5.5 Å from the metal, which screens them more than it would a thick film, and so unevenly that this zero is uncertain by a few tenths of an eV. A shift's initial-state part is that of the core's Kohn–Sham level in the ground state, and its final-state part is the rest, which comes from how the hole is screened. Each binding energy is calculated as a difference from the same line in a gas, and put on an absolute scale by the measured Ti 2p₃/₂ at 465.4 eV in TiCl₄ (as given in Kahk, Faraday Discuss., 236, 364, 2022). A shift uses no measured value. Bader charges are our DFT code's, in r²SCAN, without the hole. Atoms keep their numbers in the clean stack. A depth counts from the plane that divides two layers, which an interface's own atoms can lie on either side of.", "mean_lines": [{"line": "Ti 2p", "layer": "electrode", "inner_atoms": 12, "of_which_a_hole_counts_in_the_mean": 1, "shift_eV": "the zero", "Ti 2p₃/₂ binding energy from the Fermi level, eV": {"r²SCAN": 455.04, "LAK": 454.92, "PBEsol": 455.49}, "standard_deviation_of_their_initial_state_shifts_in_PBEsol_eV": 0.02}], "atoms_with_a_hole": [{"atom": "Ti111", "place": "in the electrode's outer plane at interface 1", "bonds_angstrom": {"O125": 1.93, "N106": 2.058, "N107": 2.083, "N100": 2.153, "N79": 2.168, "N99": 2.238}, "bader_charge": 2.04, "Ti 2p shift, eV": {"r²SCAN": 0.89, "LAK": 0.93, "PBEsol": 0.76}, "parts_of_PBEsol's_shift_eV": {"initial_state": 0.67, "final_state": 0.09}, "Ti 2p₃/₂ binding energy from the Fermi level, eV": {"r²SCAN": 455.93, "LAK": 455.85, "PBEsol": 456.25}}, {"atom": "Ti114", "place": "0.4 Å outside the electrode's outer plane at interface 1", "bonds_angstrom": {"O124": 1.908, "O294": 1.945, "N109": 2.069, "N97": 2.131, "N116": 2.298, "N102": 2.312, "N82": 2.589}, "bader_charge": 2.15, "Ti 2p shift, eV": {"r²SCAN": 1.38, "LAK": 1.44, "PBEsol": 1.2}, "parts_of_PBEsol's_shift_eV": {"initial_state": 1.1, "final_state": 0.1}, "Ti 2p₃/₂ binding energy from the Fermi level, eV": {"r²SCAN": 456.42, "LAK": 456.35, "PBEsol": 456.69}}, {"atom": "Ti19", "place": "0.7 Å outside the electrode's outer plane at interface 2", "bonds_angstrom": {"O300": 1.886, "O284": 2.062, "O297": 2.068, "N21": 2.157, "N20": 2.275, "N2": 2.339, "N1": 2.406}, "bader_charge": 2.15, "Ti 2p shift, eV": {"r²SCAN": 1.51, "LAK": 1.56, "PBEsol": 1.33}, "parts_of_PBEsol's_shift_eV": {"initial_state": 1.3, "final_state": 0.03}, "Ti 2p₃/₂ binding energy from the Fermi level, eV": {"r²SCAN": 456.55, "LAK": 456.48, "PBEsol": 456.82}}, {"atom": "Ti56", "place": "4.3 Å into the electrode from the electrode's outer plane at interface 2", "bonds_angstrom": {"N50": 2.107, "N52": 2.123, "N26": 2.123, "N49": 2.124, "N53": 2.157, "N74": 2.169}, "bader_charge": 1.81, "Ti 2p shift, eV": {"r²SCAN": 0.0, "LAK": 0.0, "PBEsol": 0.0}, "parts_of_PBEsol's_shift_eV": {"initial_state": 0.0, "final_state": 0.0}, "Ti 2p₃/₂ binding energy from the Fermi level, eV": {"r²SCAN": 455.04, "LAK": 454.92, "PBEsol": 455.49}}], "agreement_of_the_functionals_on_those_shifts": {"margin": 0.1, "all methods": {"on_each_atom's_sign": {"agree": 3, "disagree": 0, "too_close_to_tell": 1}, "on_each_pair's_order": {"agree": 6, "disagree": 0}}, "LAK against r²SCAN": {"on_each_atom's_sign": {"agree": 3, "disagree": 0, "too_close_to_tell": 1}, "on_each_pair's_order": {"agree": 6, "disagree": 0}, "mean_difference": 0.0375, "mean_absolute_difference_as_percent_of_the_mean_size": 4.0, "mean_absolute_difference_in_changes_between_atoms_as_percent_of_their_mean_size": 3.8}, "PBEsol against r²SCAN": {"on_each_atom's_sign": {"agree": 3, "disagree": 0, "too_close_to_tell": 1}, "on_each_pair's_order": {"agree": 6, "disagree": 0}, "mean_difference": -0.122, "mean_absolute_difference_as_percent_of_the_mean_size": 13.0, "mean_absolute_difference_in_changes_between_atoms_as_percent_of_their_mean_size": 11.8}}, "PBEsol's initial-state shifts of all the Ti atoms, with no hole": [{"layer": "electrode", "bonded_to": "six N", "atoms": 36, "mean_eV": 0.1, "range_eV": [-0.05, 0.24]}, {"layer": "electrode", "bonded_to": "five N and one O", "atoms": 16, "mean_eV": 0.63, "range_eV": [0.39, 0.84]}, {"layer": "electrode", "bonded_to": "five N and two O", "atoms": 6, "mean_eV": 1.1, "range_eV": [0.99, 1.23]}, {"layer": "electrode", "bonded_to": "four N and two O", "atoms": 1, "mean_eV": 1.08}, {"layer": "electrode", "bonded_to": "four N and three O", "atoms": 1, "mean_eV": 1.3}], "median minutes for one hole on 32 CPUs, with each functional starting from the last one's orbitals": {"PBEsol": 13.8, "r²SCAN": 10.9, "LAK": 9.3}, "run_times": ["single points of the ground state in VASP, in PBEsol, then r²SCAN, then LAK (300 atoms): 2,150 s on 32 vCPUs (AMD EPYC).", "single points with a core hole in VASP, in PBEsol, then r²SCAN, then LAK, 4 runs (300 atoms): 1,912 to 2,381 s each on 32 vCPUs (AMD EPYC, Intel Xeon)."]}